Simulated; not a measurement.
{"material": "amorphous SiO₂/largely crystalline HfO₂ with an oxide layer of 75% V and 25% Sc", "family": "dipole layers between amorphous silica and largely crystalline hafnia", "design": {"dopant": "V", "codopant": "Sc", "share": 25}, "added_cations_1e14_per_cm2": {"Sc": 1.81, "V": 5.44}, "method": "Learned potentials made this structure. NEP89 quenched the two films, and PET-MAD relaxed them, and then, with every mass set to 25 u, melted the middle of the stack at 5000 K, held it at 3200 K for 4.5 ps, cooled it to 1400 K in 9 ps and then to 100 K, and relaxed it. r²SCAN at 500 eV (PAW, Γ point, dipole correction) then relaxed it for up to 12 steps, towards 0.12 eV/Å. Atoms tagged 0 stayed where the potentials put them, and those tagged 2 moved as one body. The undoped stacks' and crystalline oxides' values were calculated beforehand in the DFT code, with the same PAW files. A threshold shift is the vacuum step of a blank, which is the same stack with a layer of HfO₂, less this stack's.", "check_against_measurements": "This method missed its check: for six elements, differences between mean shifts were 0.32 V off, where 0.25 was allowed and predicting no change gives 0.44. That supports a large change's direction, and not its size. The other quantities are unchecked. Measured with Sc alone, in other stacks: −0.05 V for a whole film of its oxide, with fixed charge taken out (Adachi et al., ECS Transactions 11(4), 157, 2007). No measured shift was compared for V.", "limits": "There is no silicon channel, gate metal or fixed charge, and the layer was put at the interface by hand. The potentials have no explicit long-range electrostatics. PET-MAD's energies favour large dipoles more than r²SCAN's do, so it probably exaggerates differences between layers. The slab's free faces can set its gap. The melt's height is fixed by an assumed volume for each oxide, which the added thickness mostly repeats.", "note": "This is one small glass. Its step scatters from glass to glass by 0.6 to 1.2 V, depending on the layer, so only the mean of many is a prediction. A state's shares are as the DFT code divides it among the atoms, and another division would give other shares.", "zero_of_the_shifts": "The blank only adds HfO₂ to HfO₂, which should shift nothing, yet its vacuum step lies 0.26 ± 0.05 V from that of the stack with no layer, for an unknown cause. So the zero of these shifts is unsure by about that much, and those from the blank were mostly more negative than the measured ones. This layer's mean shift is negative from the blank and positive from the stack with no layer, so the calculation doesn't show which way it moves a threshold.", "threshold_shift_of_all_cells_V": {"mean": -0.127, "standard_error": 0.072, "cells": 121, "mean_from_the_stack_with_no_layer": 0.141}, "r2SCAN": {"vacuum_step_hafnia_less_silica_eV": -1.234, "slab_gap_eV": 1.202, "highest_filled_state_shares": {"O": 0.94, "Si": 0.0, "Hf": 0.06, "Sc": 0.0, "V": 0.0}, "lowest_empty_state_shares": {"O": 0.25, "Si": 0.0, "Hf": 0.01, "Sc": 0.0, "V": 0.73}, "threshold_shift_V": -0.359, "largest_force_left_eV_per_angstrom": 0.088, "dopants": {"Sc": {"effective_coordination_number": 4.39, "oxygen_bond_angstrom": 2.018, "share_of_its_oxygens_on_Si": 0.38, "share_of_its_oxygens_on_Hf": 0.12}, "V": {"effective_coordination_number": 4.01, "oxygen_bond_angstrom": 1.723, "share_of_its_oxygens_on_Si": 0.13, "share_of_its_oxygens_on_Hf": 0.57}}, "Si_O_Si_bridges": 45, "oxygens_on_one_Si": 6, "O_O_bonds": 0}, "structure_from_the_learned_potentials": {"cell_angstrom": [10.5, 10.5, 30.0], "elements": "O O O Si O Si O Si O O O Si Si O Si O Si O O Si O O O Si Si O O O Si Si O Si O Si O Si O Si O Si O O Si O Si O O O O Si O O O O O O O O O O Si O Si O Si O O O O O Si O O O O O Hf O Hf Hf Hf Hf O O O O Hf O O Hf O O Hf O O Hf O O Hf O O O Hf O O O O Hf O Hf Hf O O O Hf O Hf O Hf O Hf O O Hf O O O O O O O O O O Hf Hf O Hf O Hf O O Hf O O O O O Sc V O O V O O O V V O V O O O Sc O O O O V O", "tags": "00010110010111000001011011011100011010101001101101001010110000110101000111112111221121212222221222112111212122122211121211122221211211212212211211111111111111111111111111", "positions_angstrom": [[5.747, 2.725, 7.807], [1.735, 3.892, 5.839], [0.318, 4.396, 7.985], [6.356, 2.972, 9.29], [6.294, 5.914, 7.668], [5.031, 3.189, 11.921], [1.289, 3.946, 10.514], [0.259, 4.372, 6.358], [9.318, 0.576, 5.577], [9.964, 4.566, 12.945], [5.131, 6.697, 5.572], [9.92, 8.442, 11.503], [0.571, 4.955, 9.5], [2.414, 0.512, 13.986], [8.843, 1.992, 6.237], [10.344, 5.91, 5.955], [7.461, 5.685, 8.77], [9.013, 8.357, 6.217], [1.593, 8.544, 7.941], [5.584, 9.363, 11.665], [6.5, 4.325, 5.616], [5.487, 9.089, 10.074], [10.096, 9.787, 12.361], [5.953, 2.95, 6.218], [1.574, 7.905, 9.41], [6.043, 7.906, 12.237], [3.918, 0.04, 8.804], [9.685, 5.38, 10.352], [9.487, 5.717, 11.938], [4.179, 8.952, 9.143], [9.634, 3.344, 5.747], [9.035, 6.769, 6.419], [1.346, 0.962, 8.61], [3.868, 0.713, 13.26], [6.411, 2.553, 12.445], [6.416, 5.857, 6.038], [0.355, 8.555, 10.211], [2.049, 9.017, 6.458], [7.061, 1.714, 10.051], [10.226, 0.905, 8.64], [6.839, 6.48, 10.025], [4.352, 7.884, 7.91], [3.193, 3.701, 6.567], [1.448, 6.311, 9.334], [7.235, 7.174, 11.412], [0.735, 9.336, 5.601], [2.983, 8.355, 10.075], [7.928, 6.002, 12.292], [9.304, 1.963, 7.806], [7.268, 1.433, 11.651], [8.743, 6.346, 7.992], [9.842, 10.011, 7.914], [0.433, 0.945, 16.188], [4.4, 3.028, 5.654], [8.373, 8.284, 11.059], [3.531, 5.275, 7.048], [5.139, 3.42, 10.316], [3.855, 2.112, 12.402], [7.236, 1.981, 5.902], [2.794, 10.474, 6.566], [9.833, 9.723, 6.313], [7.792, 6.409, 5.464], [10.066, 0.803, 11.764], [0.867, 1.563, 12.214], [3.943, 6.858, 6.674], [9.8, 0.819, 10.172], [7.516, 4.09, 9.086], [10.313, 7.087, 12.32], [2.828, 7.73, 5.861], [3.059, 2.506, 7.689], [2.815, 0.906, 7.919], [6.714, 10.46, 11.993], [3.698, 10.243, 19.637], [2.228, 2.232, 20.741], [0.315, 3.129, 14.957], [2.198, 4.611, 13.607], [0.513, 5.537, 24.106], [5.849, 5.513, 20.304], [9.255, 4.07, 18.996], [0.382, 1.513, 20.276], [2.264, 8.201, 23.001], [7.512, 5.538, 24.106], [0.011, 2.299, 18.478], [5.61, 10.065, 17.273], [7.513, 6.79, 22.522], [4.175, 7.833, 18.864], [9.262, 8.201, 23.004], [5.715, 2.769, 20.955], [7.51, 4.066, 22.718], [5.759, 2.95, 23.008], [0.511, 9.316, 22.718], [9.261, 4.39, 24.533], [7.514, 0.285, 24.112], [7.51, 1.539, 22.53], [8.958, 0.352, 20.118], [0.512, 0.284, 24.112], [5.767, 9.638, 24.534], [2.262, 4.388, 24.536], [4.069, 6.329, 20.429], [6.03, 7.04, 16.917], [7.515, 9.319, 22.715], [5.719, 8.016, 20.91], [7.485, 6.621, 20.367], [4.251, 2.339, 18.519], [5.757, 1.582, 24.484], [6.037, 0.401, 20.167], [2.26, 6.83, 24.474], [0.642, 6.207, 20.414], [5.762, 6.833, 24.476], [4.011, 5.537, 24.104], [3.998, 3.709, 17.252], [4.009, 4.064, 22.716], [9.26, 9.636, 24.536], [9.264, 1.58, 24.484], [2.302, 8.93, 19.159], [9.319, 7.987, 20.878], [5.674, 9.228, 19.281], [2.259, 1.578, 24.487], [9.39, 9.12, 19.269], [5.759, 4.392, 24.53], [4.147, 1.613, 20.343], [9.119, 5.441, 20.584], [4.763, 4.566, 12.729], [2.26, 2.947, 23.011], [0.512, 6.789, 22.521], [4.012, 6.79, 22.521], [2.264, 9.635, 24.531], [3.97, 3.236, 15.164], [9.264, 6.831, 24.478], [9.557, 8.809, 17.132], [2.248, 7.898, 20.81], [0.512, 1.537, 22.529], [1.976, 3.37, 16.954], [0.435, 7.653, 18.805], [9.26, 2.949, 23.01], [4.007, 7.014, 16.934], [4.009, 1.538, 22.529], [5.765, 8.201, 23.002], [2.432, 5.343, 20.774], [4.014, 0.285, 24.112], [4.017, 9.317, 22.718], [9.35, 2.81, 20.848], [7.466, 1.807, 20.37], [0.512, 4.064, 22.719], [3.71, 5.448, 18.162], [4.921, 0.667, 14.547], [9.634, 4.001, 16.878], [7.494, 8.358, 19.052], [9.716, 4.867, 15.043], [0.411, 7.856, 16.85], [2.247, 8.026, 17.261], [4.212, 9.943, 12.321], [0.445, 2.804, 16.655], [0.551, 4.91, 19.002], [0.799, 10.216, 19.39], [0.096, 6.476, 16.017], [6.991, 5.623, 16.87], [4.576, 10.165, 15.969], [0.995, 8.964, 15.371], [1.61, 0.014, 15.456], [7.662, 2.832, 18.782], [3.85, 5.877, 15.294], [5.929, 4.314, 16.864], [1.093, 3.441, 12.39], [8.733, 1.571, 12.289], [4.303, 8.63, 15.465], [7.951, 5.677, 18.337], [2.958, 0.119, 16.613], [3.74, 4.585, 14.189], [7.88, 5.542, 15.434]]}, "structure_after_r2SCAN": {"cell_angstrom": [10.5, 10.5, 30.0], "elements": "O O O Si O Si O Si O O O Si Si O Si O Si O O Si O O O Si Si O O O Si Si O Si O Si O Si O Si O Si O O Si O Si O O O O Si O O O O O O O O O O Si O Si O Si O O O O O Si O O O O O Hf O Hf Hf Hf Hf O O O O Hf O O Hf O O Hf O O Hf O O Hf O O O Hf O O O O Hf O Hf Hf O O O Hf O Hf O Hf O Hf O O Hf O O O O O O O O O O Hf Hf O Hf O Hf O O Hf O O O O O Sc V O O V O O O V V O V O O O Sc O O O O V O", "tags": "00010110010111000001011011011100011010101001101101001010110000110101000111112111221121212222221222112111212122122211121211122221211211212212211211111111111111111111111111", "positions_angstrom": [[5.747, 2.725, 7.807], [1.735, 3.892, 5.839], [0.318, 4.396, 7.985], [6.388, 2.955, 9.273], [6.294, 5.914, 7.668], [5.182, 3.236, 11.902], [1.383, 3.938, 10.499], [0.259, 4.372, 6.358], [9.318, 0.576, 5.577], [10.177, 4.538, 12.926], [5.131, 6.697, 5.572], [9.996, 8.416, 11.531], [0.638, 4.94, 9.494], [2.658, 0.65, 13.998], [8.843, 1.992, 6.237], [10.344, 5.91, 5.955], [7.461, 5.685, 8.77], [9.013, 8.357, 6.217], [1.593, 8.544, 7.941], [5.694, 9.36, 11.625], [6.5, 4.325, 5.616], [5.532, 9.085, 10.042], [10.174, 9.774, 12.366], [5.953, 2.95, 6.218], [1.617, 7.888, 9.403], [6.134, 7.906, 12.222], [3.918, 0.04, 8.804], [9.77, 5.364, 10.361], [9.599, 5.678, 11.955], [4.203, 8.957, 9.14], [9.634, 3.344, 5.747], [9.035, 6.769, 6.419], [1.346, 0.962, 8.61], [4.1, 0.77, 13.243], [6.554, 2.576, 12.4], [6.416, 5.857, 6.038], [0.405, 8.518, 10.223], [2.049, 9.017, 6.458], [7.123, 1.706, 10.014], [10.226, 0.905, 8.64], [6.881, 6.463, 10.048], [4.352, 7.884, 7.91], [3.193, 3.701, 6.567], [1.513, 6.294, 9.307], [7.322, 7.128, 11.435], [0.735, 9.336, 5.601], [3.02, 8.347, 10.075], [8.028, 5.944, 12.293], [9.304, 1.963, 7.806], [7.386, 1.432, 11.61], [8.743, 6.346, 7.992], [9.842, 10.011, 7.914], [0.856, 0.947, 16.307], [4.4, 3.028, 5.654], [8.454, 8.238, 11.088], [3.531, 5.275, 7.048], [5.195, 3.427, 10.299], [4.011, 2.17, 12.392], [7.236, 1.981, 5.902], [2.794, 10.474, 6.566], [9.833, 9.723, 6.313], [7.792, 6.409, 5.464], [10.158, 0.785, 11.757], [0.984, 1.531, 12.153], [3.943, 6.858, 6.674], [9.827, 0.785, 10.173], [7.516, 4.09, 9.086], [10.394, 7.063, 12.353], [2.828, 7.73, 5.861], [3.059, 2.506, 7.689], [2.815, 0.906, 7.919], [6.841, 10.449, 11.92], [4.244, 10.303, 19.604], [2.776, 2.289, 20.712], [0.707, 3.076, 14.929], [2.407, 4.616, 13.628], [1.06, 5.591, 24.067], [6.374, 5.59, 20.281], [9.778, 4.147, 18.985], [0.928, 1.571, 20.262], [2.811, 8.256, 22.963], [8.059, 5.592, 24.067], [0.566, 2.385, 18.471], [6.099, 10.127, 17.19], [8.061, 6.844, 22.484], [4.7, 7.901, 18.799], [9.809, 8.255, 22.966], [6.256, 2.822, 20.907], [8.058, 4.12, 22.68], [6.306, 3.004, 22.97], [1.059, 9.371, 22.68], [9.808, 4.444, 24.495], [8.061, 0.34, 24.073], [8.057, 1.594, 22.492], [9.502, 0.416, 20.09], [1.06, 0.339, 24.074], [6.314, 9.693, 24.495], [2.809, 4.442, 24.497], [4.583, 6.403, 20.39], [6.514, 7.067, 16.829], [8.062, 9.373, 22.676], [6.259, 8.098, 20.855], [7.999, 6.696, 20.331], [4.724, 2.421, 18.46], [6.304, 1.636, 24.446], [6.586, 0.479, 20.05], [2.808, 6.884, 24.435], [1.16, 6.288, 20.382], [6.309, 6.887, 24.437], [4.558, 5.592, 24.066], [4.466, 3.782, 17.192], [4.556, 4.119, 22.677], [9.807, 9.691, 24.498], [9.811, 1.634, 24.446], [2.841, 9.008, 19.12], [9.868, 8.056, 20.836], [6.211, 9.29, 19.212], [2.807, 1.632, 24.448], [9.922, 9.194, 19.238], [6.307, 4.446, 24.492], [4.691, 1.677, 20.293], [9.63, 5.516, 20.553], [4.959, 4.633, 12.688], [2.807, 3.002, 22.972], [1.059, 6.844, 22.482], [4.56, 6.844, 22.482], [2.812, 9.69, 24.493], [4.335, 3.268, 15.099], [9.812, 6.885, 24.439], [10.072, 8.832, 17.106], [2.801, 7.966, 20.762], [1.059, 1.592, 22.49], [2.426, 3.474, 16.889], [0.969, 7.726, 18.778], [9.807, 3.004, 22.971], [4.492, 7.059, 16.892], [4.556, 1.593, 22.49], [6.312, 8.256, 22.963], [2.953, 5.414, 20.728], [4.562, 0.339, 24.073], [4.564, 9.372, 22.679], [9.895, 2.882, 20.814], [8.01, 1.867, 20.332], [1.059, 4.119, 22.68], [4.241, 5.504, 18.141], [5.228, 0.72, 14.451], [10.112, 4.047, 16.857], [8.03, 8.419, 18.993], [10.23, 4.892, 15.022], [0.925, 7.878, 16.839], [2.746, 8.089, 17.221], [4.345, 9.983, 12.296], [0.904, 2.849, 16.654], [1.053, 5.025, 18.937], [1.339, 10.282, 19.375], [0.638, 6.484, 16.009], [7.482, 5.654, 16.816], [5.037, 10.199, 15.903], [1.46, 9.003, 15.339], [2.014, 0.062, 15.499], [8.215, 2.88, 18.735], [4.135, 5.88, 15.313], [6.41, 4.344, 16.761], [1.316, 3.395, 12.374], [8.836, 1.57, 12.284], [4.766, 8.657, 15.413], [8.423, 5.72, 18.289], [3.437, 0.162, 16.568], [3.975, 4.619, 14.173], [8.417, 5.616, 15.406]]}, "run_times": ["melt and quench of 2 cells with the learned potential PET-MAD, 64 runs (170 atoms): 3,135 to 6,532 s each on 4 vCPUs (AMD EPYC).", "r²SCAN relaxation, 127 runs (170 atoms): 95 to 1,466 s each on 16 vCPUs (AMD EPYC, Intel Xeon).", "HSE06 single point, 4 runs (170 atoms): 606 to 835 s each on 16 vCPUs (AMD EPYC)."]}